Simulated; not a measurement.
{"formula": "Sc2SnS", "space_group": "R3m", "property": "optical response and colour of a metal", "method": {"name": "r²SCAN", "program": "dft", "known_error": "In our tests on 21 metals, its reflectance near 633 nm missed the measured one by 4 percentage points in the median, but by 19 to 28 in copper, TiN and AuAl₂, and in an earlier test by 38 in VN."}, "notes": ["The spectrum is that of independent particles, without local fields or spin–orbit coupling. The free electrons' damping isn't calculated, but taken as 0.1 eV. The transitions between bands are smeared by 0.1 eV, and their lifetimes, which would smooth peaks and dips, are left out.", "A reflectance is a flat surface's at normal incidence, and the colour is that of its mirror reflection in daylight. They and ε are means over polarisations. The film is free-standing and has that mean ε, and the sunlight is AM1.5G. The sphere is far smaller than the wavelength, and a value for a range is a mean over photon energy.", "The lowest plasmon is taken as the first energy at which ε₁ rises through zero with an ε₂ under 2, or under 5 if that zero is sharp. The strongest peak of energy loss can lie far higher. Over 8 eV ε₁ often grazes zero, so the plasmon can be many eV wide, and another zero could have counted. Its energy hasn't been tested against measurement."], "structure": {"cell": {"a": 3.559, "c": 22.667}, "sites": [["Sc", "3a", 0, 0, 0], ["Sc", "3a", 0, 0, 0.201], ["Sn", "3a", 0, 0, 0.433], ["S", "3a", 0, 0, 0.6015]], "relaxed_in": "r²SCAN", "starting_structure": "a calculated one from the Alexandria database"}, "values": {"unscreened_plasma_energy_of_free_electrons_eV": 4.15, "least_unscreened_plasma_energy_over_polarisations_eV": 3.22, "polarisation_of_plasmon_and_onset": "across c", "lowest_plasmon_eV": 16.71, "interband_onset_eV": null, "reflectance_percent": {"450 nm": 46, "550 nm": 56, "633 nm": 56, "650 nm": 56}, "permittivity_at_633_nm": {"ε1": -2.7, "ε2": 20}, "interband_ε2": {"0.5 eV": 33, "0.75 eV": 20, "1 eV": 23, "1.25 eV": 27, "1.5 eV": 24, "2 eV": 19, "3 eV": 9.6, "5 eV": 8.5}, "plasmonic_quality_−ε1/ε2_at_633_nm": 0.14, "colour_CIELAB": {"L*": 79, "a*": -3, "b*": 8, "C*": 9}, "sunlight_absorbed_by_an_opaque_piece_percent": 45, "daylight_through_a_10_nm_film_percent": 27, "width_of_hyperbolic_range_eV": 0.0, "absorption_of_a_small_sphere_in_water_um2_per_um3": {"400 to 700 nm": 20, "700 to 1350 nm": 5.4}, "mean_interband_ε2_from_800_to_2500_nm": 24}, "ground_state": {"method": "r²SCAN", "program": "dft", "energy_above_hull_meV_per_atom": 79, "magnetic_order": "none"}, "notes_on_the_results": {"notes": ["The free electrons' plasma energy is 4.15 eV (4.5 across c and 3.2 along c). The plasmon is given for light polarised across c, where the crystal conducts best. That polarisation's ε₁ first rises through zero at 0.91 eV, but with an ε₂ of 26 that is too damped to count as a plasmon. The lowest zero that is sharp, or has little loss, is the plasmon at 16.71 eV.", "Up to 8 eV, the mean ε₂ of the transitions between bands has local peaks of 45 at 0.4 eV, 27 at 1.2 eV and 9.0 at 5.2 eV. For light polarised across c, the ε₂ of the transitions between bands is already over 1 at 0.3 eV, the lowest energy that is looked at, so no onset is given. A clear window, in which it stays under 1 just above the plasmon, is looked for only where the plasmon lies under 5 eV.", "At 633 nm, by axis, ε is −6.0 + 20i across c and 3.7 + 18i along c. Depending on the polarisation, it reflects 60% across c and 49% along c, a contrast of 12 points by the unrounded values.", "The absorption of a small sphere of it in water has no strong, clear peak between 0.5 and 5 eV, but rises to 59 μm² per μm³ by 5 eV. The sphere's plasmon needs ε₁ near −3.5 and a small ε₂.", "From 3.96 eV to 5.13 eV, ε₁ is negative for one polarisation and positive for another, and that is the widest of several such stretches. But to count as hyperbolic it has to be larger in size than ε₂ in both, and no such range is 0.05 eV wide. Within that stretch it comes nearest at 4.60 eV, where ε is −2.2 + 6.8i across c and 3.2 + 7.4i along c."]}, "run_times": {"this_property": ["r²SCAN single point with independent-particle optics (4 atoms, 800 k-points, 57 bands, k·p interpolation between the k-points): 41 s on 4 vCPUs (AMD EPYC)."]}}